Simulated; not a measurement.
{"material": "amorphous Ge₁₉Sb₁₉Te₆₂", "family": "selector and phase-change alloys", "design": {"base": "Te", "second": "Ge", "second_percent": 19, "third": "Sb", "third_percent": 19, "fourth": null, "fourth_percent": 0}, "nominal_atomic_percent": {"Ge": 19.0, "Sb": 19.0, "Te": 62.0}, "method": "One cell of this glass, which learned potentials quenched from the melt and DFT then relaxed. One cell's values scatter about the glass's. The melts were cooled under a load, which was chosen to bring six trial glasses near their measured densities. So fast a quench leaves more disorder than a real glass has, and the composition may really crystallise or unmix. VASP then calculated the cells in r²SCAN+rVV10 at one k-point, without spin. A cell counts as relaxed if no force is over 0.15 eV/Å. A learned potential proposes how the ions follow a strain or a field, and directions in which it slides are pinned. That can leave one cell's modulus a fifth too high. The moduli are Voigt's averages, an upper bound. Neighbours are counted within 0.4 Å of the sum of their covalent radii but not across four-membered rings, and their means are over the atoms. The mean bond length averages each kind of bond's median. The formation energy is from the elements' crystals and molecules, whose runs had their own cutoff and k-meshes, with no correction. The electrons' responses are plain r²SCAN's. The spectrum is of independent electrons on a finer mesh, with the empty bands raised by HSE06's shift. Tauc's line is fitted where α is 100,000 to 400,000 per cm. The index is at 1550 nm, from that spectrum alone. The index leaves out the defects' absorption, below the Tauc gap or under 0.25 eV in r²SCAN. A nearly gapless cell's index can be a fifth from the others'.", "check_against_measurements": {"summary": "Against measurements on chalcogenide films and glasses, this method's mean error, and its root-mean-square error in a change, were: density 3% low and 4% (32 cases, and 1 with no value); Young's modulus 14% low and 20% (32 cases); index 7% high and 11% (18 cases); dielectric constant κ 4% high and 24% (8 cases, and 2 with no value); Tauc gap 22% low and 29% (27 cases). Over amorphous materials of all sorts, they were 1% high and 2% for 50 bond lengths, and 1% high and 13% for 53 coordination numbers. Between like materials the Tauc gap did no better than predicting no change. There were too few cases to judge dielectric constant κ. No formation energy or thermal conductivity was compared.", "properties": {"density": {"bar": "met", "least_change_taken_as_resolved": "10%"}, "Young's modulus": {"bar": "missed, with an error in a change of 20%, against a bar of 13% and 44% for predicting no change", "least_change_taken_as_resolved": "22%"}, "refractive index": {"bar": "missed, with an error in a change of 11%, against a bar of 3.5% and 22% for predicting no change", "least_change_taken_as_resolved": "13%"}, "mean bond length": {"bar": "missed, with an error in a change of 2.7% among films, against a bar of 2% and 22% for predicting no change", "least_change_taken_as_resolved": "4%"}, "mean coordination number": {"bar": "missed, with an error in a change of 13% (15% among films), against a bar of 10% and 69% for predicting no change", "least_change_taken_as_resolved": "17%"}}, "failed": {"Tauc gap, between like materials": "an error in a change of 29%, against a bar of 9% and 24% for predicting no change"}}, "atoms_in_the_cell": {"Ge": 19, "Sb": 18, "Te": 61}, "density_g_per_cm3": 5.644, "youngs_modulus_gpa": 20.785, "mean_coordination": 2.735, "mean_bond_length_angstrom": 2.78, "formation_energy_ev_per_atom": 0.04, "bulk_modulus_gpa": 17.927, "shear_modulus_gpa": 7.953, "failures": [], "structure_from_the_learned_potential": {"cubic_cell_side_angstrom": 14.668, "positions_angstrom": {"Ge": [[4.882, 5.419, 9.671], [0.222, 9.37, 2.191], [4.394, 2.326, 0.204], [4.803, 3.42, 3.2], [4.85, 7.144, 7.799], [0.303, 14.381, 10.209], [8.893, 7.062, 3.892], [11.499, 4.678, 3.469], [5.464, 0.941, 11.238], [1.797, 14.238, 13.534], [12.891, 11.721, 5.674], [8.256, 1.071, 0.077], [7.758, 8.3, 2.012], [11.163, 2.329, 9.159], [3.399, 9.407, 4.699], [2.775, 6.412, 1.97], [2.965, 4.428, 0.385], [2.892, 11.385, 1.267], [3.686, 0.121, 9.584]], "Sb": [[3.994, 2.485, 6.789], [13.961, 7.893, 5.718], [8.08, 12.458, 1.356], [11.76, 8.402, 10.955], [0.471, 9.944, 13.058], [0.612, 9.0, 9.005], [4.138, 0.218, 1.924], [11.0, 14.488, 12.661], [11.729, 4.223, 12.405], [7.44, 12.776, 7.779], [14.609, 3.969, 5.088], [11.839, 0.44, 4.12], [9.169, 4.821, 0.696], [8.449, 8.269, 7.727], [0.792, 0.044, 6.416], [8.422, 4.653, 8.996], [6.731, 9.165, 10.613], [3.793, 11.044, 8.45]], "Te": [[4.669, 6.093, 3.79], [14.291, 6.943, 11.492], [9.506, 2.818, 11.253], [12.652, 9.665, 3.816], [12.608, 9.317, 7.822], [8.768, 9.652, 14.55], [10.281, 6.631, 12.747], [14.208, 6.215, 14.268], [0.733, 6.285, 8.189], [0.715, 3.67, 14.023], [13.004, 4.075, 9.86], [10.425, 12.925, 5.478], [1.427, 0.857, 1.25], [13.21, 1.789, 6.477], [5.963, 12.143, 10.094], [7.108, 5.985, 6.622], [12.065, 5.576, 5.859], [10.856, 12.56, 2.015], [5.786, 2.913, 9.326], [1.378, 10.225, 6.479], [13.955, 12.969, 8.188], [11.111, 14.323, 9.038], [4.622, 12.946, 14.594], [8.355, 0.254, 9.33], [5.722, 9.821, 2.614], [5.478, 9.803, 6.495], [13.333, 11.211, 11.319], [6.759, 6.236, 0.798], [9.715, 9.108, 5.37], [6.222, 9.682, 13.375], [10.959, 6.808, 2.021], [4.376, 14.294, 7.067], [8.153, 13.742, 13.104], [10.563, 6.633, 8.785], [9.821, 11.27, 8.497], [7.437, 0.409, 2.427], [4.046, 5.98, 13.258], [6.799, 3.034, 13.821], [10.822, 1.562, 0.258], [6.905, 6.211, 11.156], [6.334, 2.719, 5.277], [14.196, 13.517, 3.934], [7.396, 11.538, 3.99], [1.57, 1.771, 9.07], [0.505, 12.086, 0.366], [11.736, 12.108, 14.026], [2.438, 2.319, 4.3], [9.286, 3.352, 3.242], [9.351, 10.484, 11.127], [14.045, 0.657, 12.438], [0.344, 6.61, 2.927], [2.339, 12.802, 10.789], [2.626, 5.249, 11.009], [3.075, 8.757, 0.605], [2.977, 12.015, 3.795], [3.539, 8.852, 10.22], [13.127, 9.029, 0.14], [3.275, 1.857, 12.485], [2.933, 6.141, 6.174], [13.435, 3.109, 2.652], [9.834, 2.982, 7.007]]}}, "structure_relaxed_by_dft": {"cubic_cell_side_angstrom": 14.95, "positions_angstrom": {"Ge": [[4.953, 5.834, 9.872], [0.284, 9.475, 2.163], [4.612, 2.513, 0.511], [4.959, 3.555, 3.185], [5.046, 6.996, 7.602], [0.086, 13.627, 10.868], [9.089, 7.366, 3.826], [11.631, 4.81, 3.453], [5.556, 1.256, 11.296], [1.965, 14.5, 13.84], [13.251, 12.326, 5.57], [8.542, 1.153, 0.339], [8.044, 8.645, 1.897], [11.217, 2.358, 9.324], [3.35, 9.376, 4.914], [2.835, 6.574, 1.979], [3.048, 4.594, 0.329], [3.005, 11.499, 1.378], [3.657, 0.364, 9.788]], "Sb": [[3.91, 2.562, 6.699], [14.308, 8.183, 5.825], [7.963, 12.757, 1.37], [11.735, 8.332, 11.075], [0.591, 10.122, 13.366], [0.83, 8.81, 9.187], [4.042, 0.299, 2.136], [11.268, 14.917, 12.998], [11.806, 4.302, 12.583], [7.821, 12.996, 7.908], [14.616, 4.034, 5.36], [11.42, 0.027, 3.441], [9.26, 4.989, 0.695], [8.627, 8.412, 7.808], [0.783, 0.436, 6.983], [8.475, 4.645, 9.114], [6.82, 9.444, 10.818], [3.808, 11.311, 8.911]], "Te": [[4.844, 6.261, 3.73], [14.323, 6.976, 11.579], [9.6, 2.865, 11.463], [13.06, 9.945, 3.955], [13.16, 9.436, 8.188], [8.827, 10.055, 14.624], [10.313, 6.717, 12.963], [14.496, 6.328, 14.366], [1.036, 6.094, 8.35], [0.727, 3.806, 14.371], [13.062, 4.082, 10.019], [10.672, 13.188, 5.54], [1.425, 0.781, 1.235], [13.345, 1.947, 6.783], [6.154, 12.433, 10.14], [7.326, 5.99, 6.633], [12.293, 5.722, 5.809], [10.864, 12.587, 1.844], [5.702, 3.328, 9.296], [1.383, 10.225, 6.625], [14.432, 13.21, 8.299], [11.422, 14.662, 9.328], [4.684, 13.191, 0.141], [8.683, 14.856, 9.818], [5.894, 9.885, 2.697], [5.436, 9.568, 6.866], [13.707, 11.444, 11.563], [6.977, 6.574, 0.713], [10.148, 9.108, 5.562], [6.245, 9.956, 13.522], [11.137, 6.974, 2.012], [4.411, 14.709, 7.307], [8.372, 14.264, 13.477], [10.71, 6.717, 8.921], [9.979, 11.189, 8.624], [7.768, 0.33, 2.695], [4.396, 5.892, 13.467], [7.049, 3.13, 14.366], [11.141, 1.704, 0.343], [7.079, 6.494, 11.258], [6.334, 2.613, 5.278], [14.092, 14.051, 3.678], [7.577, 11.647, 3.993], [1.543, 1.88, 9.307], [0.666, 12.233, 0.386], [12.056, 12.46, 14.229], [2.562, 2.598, 4.082], [9.301, 3.656, 3.285], [9.499, 10.745, 11.359], [14.523, 0.56, 12.636], [0.42, 6.778, 2.93], [2.708, 13.123, 11.129], [2.722, 5.556, 11.21], [3.084, 8.923, 0.51], [2.931, 11.966, 3.939], [3.745, 9.231, 10.809], [13.432, 9.248, 0.063], [3.546, 1.848, 12.95], [3.054, 6.112, 6.114], [13.572, 3.223, 2.817], [9.759, 2.865, 7.217]]}}, "run_times": ["melt and quench on a learned NEP in LAMMPS, and an anneal on PET-MAD-S 1.6, 6 runs (98 to 102 atoms): 1,112 to 1,625 s each on 4 vCPUs (AMD EPYC).", "r²SCAN+rVV10 relaxation in VASP, 5 runs (98 to 102 atoms): 821 to 1,965 s each on 16 vCPUs (AMD EPYC, Intel Xeon).", "r²SCAN response to a field in VASP (98 atoms): 2,132 s on 16 vCPUs (Intel Xeon).", "r²SCAN+rVV10 elastic constants in VASP, with no result: 1,408 s on 16 vCPUs (AMD EPYC).", "HSE06 levels in VASP, 3 runs (98 to 102 atoms): 178 to 325 s each on 16 vCPUs (AMD EPYC, Intel Xeon).", "r²SCAN optical spectrum in VASP, 3 runs (98 to 102 atoms): 722 to 875 s each on 16 vCPUs (AMD EPYC).", "r²SCAN response to a field in VASP, with no result, 2 runs: 112 to 131 s each on 16 vCPUs (AMD EPYC).", "r²SCAN+rVV10 elastic constants in VASP, 4 runs (98 to 102 atoms): 1,004 to 1,700 s each on 16 vCPUs (AMD EPYC, Intel Xeon)."]}